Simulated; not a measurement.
{"formula": "BaS2", "space_group": "C2/c", "property": "point defect", "of": {"defect": "Cl on S's site"}, "method": {"name": "HSE06 supercell at one k-point, with the atoms held where r²SCAN+rVV10 left them after a search in PBEsol, and corrected for its size", "program": "VASP 6.6.1, with our DFT code for the band gap and the permittivities, and pydefect 0.10.1 for the correction", "known_error": "Twenty donors' levels were 0.13 eV from measured ones on average, but the eight deeper than 0.1 eV were 0.3 off and the worst 1.2."}, "notes": ["Charges from +1 to −1 were calculated, in a supercell of 48 atoms whose images lie 9.5 Å apart. There, at one mean-value k-point, away from Γ, VASP relaxed eleven defect structures with PBEsol, and then, with r²SCAN+rVV10, the best at each charge that the defect held. A relaxation stops, often at its first step in the second functional, once it is predicted to gain under 4 meV more in the first or 8 meV in the second, and that gain is counted. One that runs out of steps may have up to 50 meV left. The size correction (after Kumagai and Oba) uses a static permittivity of 8.1 to 10.0 by axis.", "Only the nearest neighbours are listed, so longer bonds may be left out.", "The remaining notes are on the crystal's structure and ground state.", "The gap in r²SCAN+rVV10 is typically 20 to 30% too narrow, by our tests."], "caution": "Some of these results are doubtful; see the notes after them.", "structure": {"cell": {"a": 9.302, "b": 4.739, "c": 9.03, "beta": 118.32}, "sites": [["Ba", "4e", 0, 0.1437, 0.25], ["S", "8f", 0.1612, 0.353, 0.0221]], "relaxed_in": "r²SCAN+rVV10", "starting_structure": "a measured one from the Crystallography Open Database"}, "values": {"host_band_gap_eV": 2.71, "stable_charges": [1, -1], "further_charges_may_be_stable": true, "transition_levels": [{"charges": "+1/-1", "above_valence_band_eV": 1.54, "below_conduction_band_eV": 1.16}]}, "ground_state": {"method": "r²SCAN+rVV10", "program": "our DFT code", "energy_above_hull_meV_per_atom": 6, "magnetic_order": "none"}, "notes_on_the_results": {"notes": ["VASP then ran HSE06 on three of the defect's structures and on the perfect cell, with the atoms held. Those are the states that were stable in r²SCAN or might become so, and the hybrid hasn't tested any other charge. The valence-band top is the perfect cell's highest level, moved by r²SCAN's step from its k-point to the true top, and the gap of 2.7 eV is HSE06's by our DFT code.", "As the Fermi level rises through the gap, the defect's charge goes from +1 to −1. (+1/−1) lies 1.54 eV above the valence-band top and 1.16 eV below the conduction-band bottom. It takes more than one electron at once, but there the charge 0 lies 0.05 eV higher, so near that a negative U isn't shown.", "Counting from the valence-band top, the study from r²SCAN+rVV10's energies, in the same gap, has (+1/0) at 1.43 eV; (0/−1) at 1.46 eV.", "At a charge of +1, it has 4 Ba at 3.10 to 3.25 Å and 2 S at 3.30 to 3.55 Å, where S had 2 S at 2.11 to 3.16 Å and 4 Ba at 3.15 to 3.24 Å, and lies 0.3 Å off the site, and 3 S atoms have moved 0.8 to 0.9 Å off their sites. At a charge of −1, it has 4 Ba at 2.93 to 3.22 Å and 4 S at 2.94 to 3.54 Å, where S had 1 S at 2.11 Å and 1 Ba at 3.24 Å, and lies 1.6 Å off the site.", "HSE06 often makes so wide a gap too narrow, by a few tenths of an eV or, in the widest, by over 2 eV, so levels may lie further from one edge or both than is given, and one just inside the true gap may be missed.", "The remaining notes are on the crystal's structure and ground state.", "Learned potentials relaxed some other structures of this formula and put them higher, and DFT didn't calculate them, so one may still be lower."]}, "run_times": {"this_property": ["Our DFT code, r²SCAN single point, 2 runs (6 atoms): 5 s (64 k-points) and 9 s (240 k-points) on 4 vCPUs (AMD EPYC).", "Our DFT code, r²SCAN single point with band energies, 3 runs (6 atoms): from 6 s (64 k-points, bands at 20 k-points) to 10 s (64 k-points, bands at 103 k-points) on 4 vCPUs (AMD EPYC), summing to 23 s.", "Our DFT code, HSE06 single point with band energies (6 atoms, 64 k-points, bands at 2 k-points): 34 s on 16 vCPUs (AMD EPYC).", "Our DFT code, r²SCAN DFPT Γ-point phonons, permittivity and Born charges with their ground state (6 atoms, 98 k-points, further k-points of its own for the field's response): 12 s on 16 vCPUs (AMD EPYC).", "pydefect, finite-size charge corrections, 12 runs: 2 s each on 4 vCPUs (AMD EPYC), summing to 24 s.", "Its runs, timed or not, include those on the perfect crystal, and the semilocal search for the defect's structures."]}}